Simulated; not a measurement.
{"formula": "Mg5Zn4Sn", "space_group": "P4/mmm", "property": "plasma frequency and Fermi velocity", "method": {"name": "r²SCAN", "program": "The DFT code and BoltzTraP2 26.3.1", "known_error": "In our tests on 28 metals, its plasma frequencies missed the measured ones by 13% in the median and were mostly too high, most of all in the magnets Fe and FeSn, at 1.7 and 2.6 times the measured."}, "notes": ["BoltzTraP2 interpolated the bands from 13545 irreducible k-points. The sums over the Fermi surface are at 300 K, without spin–orbit coupling. The plasma frequency is Drude's, unscreened. All electrons are taken to have one mean free path λ, which isn't calculated. Correlations that make electrons heavier are left out."], "structure": {"cell": {"a": 3.231, "c": 17.863}, "sites": [["Mg", "1a", 0, 0, 0], ["Mg", "2g", 0, 0, 0.1854], ["Mg", "2g", 0, 0, 0.3731], ["Zn", "2h", 0.5, 0.5, 0.0928], ["Zn", "2h", 0.5, 0.5, 0.2791], ["Sn", "1d", 0.5, 0.5, 0.5]], "relaxed_in": "r²SCAN", "starting_structure": "a calculated one from the Alexandria database"}, "values": {"plasma_frequency_eV": 8.09, "rms_fermi_velocity_1e5_m_per_s": 11.9, "resistivity_times_mean_free_path_1e-16_ohm_m2": 9.53, "lowest_plasma_frequency_eV": 7.51, "highest_plasma_frequency_eV": 8.36, "resistivity_times_mean_free_path_along_best_axis_1e-16_ohm_m2": 9.09, "resistivity_times_mean_free_path_along_worst_axis_1e-16_ohm_m2": 10.6}, "ground_state": {"method": "r²SCAN", "program": "dft", "energy_above_hull_meV_per_atom": 116, "magnetic_order": "none"}, "notes_on_the_results": {"notes": ["The plasma frequency is 8.36 eV in the ab plane and 7.51 along c, with a root mean square of 8.09. On their own k-mesh, these sums have 0.33 states per eV and atom at the Fermi level.", "The resistivity times λ is 9.09 × 10⁻¹⁶ Ω m² in the ab plane and 10.6 along c, with a harmonic mean of 9.53."]}, "run_times": {"this_property": ["r²SCAN single point with band energies (10 atoms, 288 k-points, bands at 56 k-points): 23 s on 4 vCPUs (AMD EPYC).", "r²SCAN single point with band energies, 27 runs (10 atoms, 288 k-points): from 10 s (bands at 304 k-points) to 27 s (bands at 1,231 k-points) on 16 vCPUs, summing to 8.7 min.", "BoltzTraP2, band interpolation and Boltzmann transport, 5 runs (10 atoms): from 18 s (8 bands, 132 irreducible k-points) to 40 s (9 bands, 1,848 irreducible k-points) on 4 vCPUs (AMD EPYC), summing to 2.1 min.", "BoltzTraP2, band interpolation and Boltzmann transport, 2 runs (10 atoms, 9 bands): 2.2 min (4,965 irreducible k-points) and 17 min (13,545 irreducible k-points) on 32 vCPUs.", "Together these used 13 vCPU-hours."]}}